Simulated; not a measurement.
{"formula": "Co2MnAl", "space_group": "Fm-3m", "property": "dilute substitutional solute", "of": {"solute": "Si"}, "method": {"name": "r²SCAN supercell, relaxed in a fixed cell and corrected for its strain", "program": "dft", "known_error": "In pure non-magnetic metals, plain r²SCAN missed 22 measured heats of solution by 0.13 eV on average and up to 0.5, 32 changes of volume by 0.6 Å³ and up to 3.8, with transition metals' the worst, and 18 bindings with a vacancy by 0.07 eV and up to 0.2, and all three heats at saturation were 0.3 to 0.7 eV too high; no compound was checked; no magnet was checked in this functional."}, "notes": ["One atom of Si took the place of one of Al or Mn or Co in a ferromagnetic supercell of 64 atoms that repeats every 9.8 Å, and the atoms were relaxed in the fixed cell. Each of three unlike sites was calculated.", "The remaining notes are on the crystal's structure and ground state.", "r²SCAN puts the magnetic metals Cr, Fe and Co too low in energy beside many of their compounds, so one that has been made can seem unstable, most of all where that element is among its competing phases.", "r²SCAN can give a metal moments that are too large, or that the real one lacks, and can choose the wrong order."], "structure": {"cell": {"a": 5.661}, "sites": [["Co", "8c", 0.25, 0.25, 0.25], ["Mn", "4a", 0, 0, 0], ["Al", "4b", 0.5, 0.5, 0.5]], "relaxed_in": "r²SCAN", "starting_structure": "a calculated one from the Materials Project"}, "values": {"replaces": "Al", "heat_of_solution_from_its_element_eV": -1.74, "chemical_potential_of_the_replaced_atom_for_that_heat_from_its_element_eV": -1.0, "heat_of_solution_at_saturation_eV": -0.15, "change_of_volume_Å3_per_solute_atom": -2.3}, "ground_state": {"method": "r²SCAN", "program": "dft", "energy_above_hull_meV_per_atom": 8, "magnetic_order": "ferromagnetic"}, "notes_on_the_results": {"notes": ["Its heat of solution on Al is −1.74 eV, counted from Si (space group Fd-3m), so dissolving it gives off heat. That is for the growth of the host that favours the solute most, with a chemical potential, counted from the element at 0 K, of −1.00 eV for Al, in equilibrium with solid CoAl from the Materials Project, solid MnCo₂ from our own calculations and solid Mn₂Co from our own calculations. The heat would be −1.09 eV on Mn and −0.27 eV on Co, in the growth that favours each. At saturation the heat on Al is −0.15 eV, with chemical potentials, counted from the elements at 0 K, of −1.59 eV for Si and −1.00 eV for Al, in equilibrium with solid CoAl from the Materials Project, solid MnCo₂ from our own calculations, solid Mn₂Co from our own calculations and solid Mn₂Co₄AlSi from our own calculations. That heat depends on how stable solid MnCo₂, solid Mn₂Co and solid Mn₂Co₄AlSi really are, for which only a predicted structure was used. With little or no cost even then, it may dissolve far beyond the dilute limit, or form a compound that isn't listed.", "With the Si on Al, relaxing moves the nearest atoms: 8 Co by 0.05 Å inwards; 6 Mn by 0.01 Å outwards. The Si stays on the site, and as nearest neighbours has 8 Co at 2.40 Å and 6 Mn at 2.84 Å. By the cell's stress and the host's bulk modulus, each atom of Si would shrink the crystal by 2.3 Å³, or 21% of a mean atom's volume. The Si has next to no moment. It changes the crystal's net moment by +0.44 μB.", "On Mn the Si would change the volume by −1.1 Å³, has next to no moment, and has 8 Co at 2.39 Å and 6 Al at 2.87 Å. On Co it would change the volume by +7.3 Å³, has a moment of 0.10 μB against the host's, and has 4 Mn at 2.49 Å, 4 Al at 2.58 Å and 6 Co at 2.78 Å.", "No site between the atoms was calculated. Each cell was relaxed again after the Si had been pushed 0.3 Å off its place, so that no symmetry could hold it. That gained no more than 0.02 eV. A lower form may still have been missed. Zero-point motion and the entropy of vibrations are left out."]}, "run_times": {"this_property": ["Choice of a supercell: 2 s on 16 vCPUs (AMD EPYC).", "r²SCAN single point (4 atoms, 3,456 k-points, spin-polarised): 10 s on 4 vCPUs (AMD EPYC).", "r²SCAN single point, 2 runs (4 atoms, 3,456 k-points, spin-polarised): 10 to 13 s each on 4 vCPUs (AMD EPYC).", "r²SCAN single point, 3 runs (64 atoms, 6×6×6 k-mesh, spin-polarised): 66 s to 1.8 min each on 16 vCPUs (AMD EPYC), summing to 4.0 min.", "r²SCAN relaxation in a fixed cell, 9 runs (64 atoms, 3×3×3 k-mesh, spin-polarised): from 22 s (3 steps) to 3.4 min (5 steps) on 16 vCPUs (AMD EPYC), summing to 13 min.", "Together these used 4.7 vCPU-hours.", "Its runs, timed or not, include those on the perfect crystal, but not any shared ones behind its elements' energies and its competing phases."]}}